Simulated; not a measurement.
{"series": "Ions by the loss of H from HfH2X, in the gas", "what_changes": "the ligand X", "about": "These values are gathered from the members' own records, and the series may have further members that aren't given here. A pair of members is compared in the methods that have both. The methods disagree on it if two put it in opposite orders, each by more than any stated margin, and it's otherwise too close to tell if one is within that margin. Signs are counted likewise. A percentage is null where the mean size is within the margin. Agreement between methods doesn't show that they're right.", "quantities": [{"quantity": "the threshold at 0 K of dissociative attachment, with the electron on what is lost, in eV", "methods_and_checks": ["A threshold is the least energy that an electron has to bring for the parts at rest, with no barrier or resonance calculated, and a negative one means that the step gives out energy. Single points in PySCF, in a triple-zeta basis with diffuse functions (quadruple zeta for CCSD(T)), on ωB97X-D3(BJ) structures, with a shared spin–orbit shift and, unless the value is vertical, zero-point energy. A member may never have been made. Each ion has the lowest form that any start reached. Other isomers weren't searched for, and may lie lower. Thresholds of attachment aren't checked against measurements."], "members": [{"member": "e⁻ + HfCpH2 → HfCpH + H⁻ (X = Cp)", "note": "The methods disagree on the spin of HfCpH: the triplet is lower in r²SCAN-D4, by up to 0.05 eV. The relaxed HfCpH is taken as the singlet in every method. In ωB97M-V, HfCpH is a mixture of spins (⟨S²⟩ is 0.52, against 0.00 for a pure singlet), and no energy is corrected for that. Its own record has more doubts.", "ωB97M-V": 2.34, "PBE0-D3(BJ)": 2.47, "r²SCAN-D4": 2.47, "B2GP-PLYP-D3(BJ)": 2.59, "CCSD(T)": 2.4}, {"member": "e⁻ + HfH3 → HfH2 + H⁻ (X = H)", "note": "In ωB97M-V, HfH2 is a mixture of spins (⟨S²⟩ is 0.32, against 0.00 for a pure singlet), and no energy is corrected for that.", "ωB97M-V": 2.38, "PBE0-D3(BJ)": 2.53, "r²SCAN-D4": 2.51, "B2GP-PLYP-D3(BJ)": 2.65, "CCSD(T)": 2.4}, {"member": "e⁻ + HfH2F → HfHF + H⁻ (X = F)", "note": "HfH2F keeps 1 imaginary mode, of up to 115i cm⁻¹, which pushing the atoms that way didn't remove. In ωB97M-V, HfHF is a mixture of spins (⟨S²⟩ is 0.15, against 0.00 for a pure singlet), and no energy is corrected for that.", "ωB97M-V": 2.4, "PBE0-D3(BJ)": 2.58, "r²SCAN-D4": 2.57, "B2GP-PLYP-D3(BJ)": 2.69, "CCSD(T)": 2.4}, {"member": "e⁻ + HfH2Cl → HfHCl + H⁻ (X = Cl)", "note": "In ωB97M-V, HfHCl is a mixture of spins (⟨S²⟩ is 0.26, against 0.00 for a pure singlet), and no energy is corrected for that.", "ωB97M-V": 2.33, "PBE0-D3(BJ)": 2.52, "r²SCAN-D4": 2.53, "B2GP-PLYP-D3(BJ)": 2.62, "CCSD(T)": 2.37}], "agreement": {"margin": 0.05, "all methods": {"on_each_member's_sign": {"agree": 4, "disagree": 0}, "on_each_pair's_order": {"agree": 0, "disagree": 0, "too_close_to_tell": 6}}, "PBE0-D3(BJ) against ωB97M-V": {"on_each_member's_sign": {"agree": 4, "disagree": 0}, "on_each_pair's_order": {"agree": 2, "disagree": 0, "too_close_to_tell": 4}, "mean_difference": 0.163, "mean_absolute_difference_as_percent_of_the_mean_size": 6.9, "mean_absolute_difference_in_changes_between_members_as_percent_of_their_mean_size": null}, "r²SCAN-D4 against ωB97M-V": {"on_each_member's_sign": {"agree": 4, "disagree": 0}, "on_each_pair's_order": {"agree": 1, "disagree": 0, "too_close_to_tell": 5}, "mean_difference": 0.157, "mean_absolute_difference_as_percent_of_the_mean_size": 6.7, "mean_absolute_difference_in_changes_between_members_as_percent_of_their_mean_size": null}, "B2GP-PLYP-D3(BJ) against ωB97M-V": {"on_each_member's_sign": {"agree": 4, "disagree": 0}, "on_each_pair's_order": {"agree": 2, "disagree": 0, "too_close_to_tell": 4}, "mean_difference": 0.275, "mean_absolute_difference_as_percent_of_the_mean_size": 11.6, "mean_absolute_difference_in_changes_between_members_as_percent_of_their_mean_size": null}, "CCSD(T) against ωB97M-V": {"on_each_member's_sign": {"agree": 4, "disagree": 0}, "on_each_pair's_order": {"agree": 0, "disagree": 0, "too_close_to_tell": 6}, "mean_difference": 0.03, "mean_absolute_difference_as_percent_of_the_mean_size": 1.3, "mean_absolute_difference_in_changes_between_members_as_percent_of_their_mean_size": null}}}, {"quantity": "the threshold at 0 K of dissociative ionisation, in eV", "methods_and_checks": ["A threshold is the least energy that an electron has to bring for the parts at rest, with no barrier or resonance calculated, and a negative one means that the step gives out energy. Single points in PySCF, in a triple-zeta basis with diffuse functions (quadruple zeta for CCSD(T)), on ωB97X-D3(BJ) structures, with a shared spin–orbit shift and, unless the value is vertical, zero-point energy. A member may never have been made. Each ion has the lowest form that any start reached. Other isomers weren't searched for, and may lie lower. The check that follows covers only the members that are marked as within it. On 16 measured thresholds of dissociative ionisation (of halomethanes, three hydrides and three carbonyls), ωB97M-V is off by a mean of 0.25 eV (2.1%), which passes the limit of 3% that was set beforehand, as do its trends."], "members": [{"member": "e⁻ + HfCpH2 → HfCpH⁺ + H + 2 e⁻ (X = Cp)", "ωB97M-V": 9.34, "PBE0-D3(BJ)": 9.15, "r²SCAN-D4": 9.27, "B2GP-PLYP-D3(BJ)": 9.23, "CCSD(T)": 9.37}, {"member": "e⁻ + HfH3 → HfH2⁺ + H + 2 e⁻ (X = H)", "ωB97M-V": 10.21, "PBE0-D3(BJ)": 10.14, "r²SCAN-D4": 10.27, "B2GP-PLYP-D3(BJ)": 10.12, "CCSD(T)": 10.21}, {"member": "e⁻ + HfH2F → HfHF⁺ + H + 2 e⁻ (X = F)", "note": "HfH2F keeps 1 imaginary mode, of up to 115i cm⁻¹, which pushing the atoms that way didn't remove.", "ωB97M-V": 10.38, "PBE0-D3(BJ)": 10.28, "r²SCAN-D4": 10.36, "B2GP-PLYP-D3(BJ)": 10.29, "CCSD(T)": 10.37}, {"member": "e⁻ + HfH2Cl → HfHCl⁺ + H + 2 e⁻ (X = Cl)", "ωB97M-V": 10.37, "PBE0-D3(BJ)": 10.23, "r²SCAN-D4": 10.32, "B2GP-PLYP-D3(BJ)": 10.25, "CCSD(T)": 10.36}], "agreement": {"margin": 0.05, "all methods": {"on_each_member's_sign": {"agree": 4, "disagree": 0}, "on_each_pair's_order": {"agree": 4, "disagree": 0, "too_close_to_tell": 2}}, "PBE0-D3(BJ) against ωB97M-V": {"on_each_member's_sign": {"agree": 4, "disagree": 0}, "on_each_pair's_order": {"agree": 5, "disagree": 0, "too_close_to_tell": 1}, "mean_difference": -0.125, "mean_absolute_difference_as_percent_of_the_mean_size": 1.2, "mean_absolute_difference_in_changes_between_members_as_percent_of_their_mean_size": 12.2}, "r²SCAN-D4 against ωB97M-V": {"on_each_member's_sign": {"agree": 4, "disagree": 0}, "on_each_pair's_order": {"agree": 4, "disagree": 0, "too_close_to_tell": 2}, "mean_difference": -0.02, "mean_absolute_difference_as_percent_of_the_mean_size": 0.5, "mean_absolute_difference_in_changes_between_members_as_percent_of_their_mean_size": 12.8}, "B2GP-PLYP-D3(BJ) against ωB97M-V": {"on_each_member's_sign": {"agree": 4, "disagree": 0}, "on_each_pair's_order": {"agree": 5, "disagree": 0, "too_close_to_tell": 1}, "mean_difference": -0.103, "mean_absolute_difference_as_percent_of_the_mean_size": 1.0, "mean_absolute_difference_in_changes_between_members_as_percent_of_their_mean_size": 3.4}, "CCSD(T) against ωB97M-V": {"on_each_member's_sign": {"agree": 4, "disagree": 0}, "on_each_pair's_order": {"agree": 5, "disagree": 0, "too_close_to_tell": 1}, "mean_difference": 0.0025, "mean_absolute_difference_as_percent_of_the_mean_size": 0.1, "mean_absolute_difference_in_changes_between_members_as_percent_of_their_mean_size": 4.0}}}, {"quantity": "the threshold at 0 K of dissociative attachment, with the electron on what remains, in eV", "methods_and_checks": ["A threshold is the least energy that an electron has to bring for the parts at rest, with no barrier or resonance calculated, and a negative one means that the step gives out energy. Single points in PySCF, in a triple-zeta basis with diffuse functions (quadruple zeta for CCSD(T)), on ωB97X-D3(BJ) structures, with a shared spin–orbit shift and, unless the value is vertical, zero-point energy. A member may never have been made. Each ion has the lowest form that any start reached. Other isomers weren't searched for, and may lie lower. Thresholds of attachment aren't checked against measurements."], "members": [{"member": "e⁻ + HfCpH2 → HfCpH⁻ + H (X = Cp)", "note": "In the reference determinant of B2GP-PLYP-D3(BJ), HfCpH⁻ is a mixture of spins (⟨S²⟩ is 1.12, against 0.75 for a pure doublet), which makes B2GP-PLYP-D3(BJ) less sure.", "ωB97M-V": 2.8, "PBE0-D3(BJ)": 2.7, "r²SCAN-D4": 2.71, "B2GP-PLYP-D3(BJ)": 2.79, "CCSD(T)": 2.61}, {"member": "e⁻ + HfH3 → HfH2⁻ + H (X = H)", "note": "In the reference determinant of B2GP-PLYP-D3(BJ), HfH2⁻ is a mixture of spins (⟨S²⟩ is 1.10, against 0.75 for a pure doublet), which makes B2GP-PLYP-D3(BJ) less sure.", "ωB97M-V": 2.61, "PBE0-D3(BJ)": 2.53, "r²SCAN-D4": 2.57, "B2GP-PLYP-D3(BJ)": 2.65, "CCSD(T)": 2.45}, {"member": "e⁻ + HfH2F → HfHF⁻ + H (X = F)", "note": "HfH2F keeps 1 imaginary mode, of up to 115i cm⁻¹, which pushing the atoms that way didn't remove.", "ωB97M-V": 2.5, "PBE0-D3(BJ)": 2.45, "r²SCAN-D4": 2.55, "B2GP-PLYP-D3(BJ)": 2.51, "CCSD(T)": 2.39}, {"member": "e⁻ + HfH2Cl → HfHCl⁻ + H (X = Cl)", "ωB97M-V": 2.15, "PBE0-D3(BJ)": 2.19, "r²SCAN-D4": 2.31, "B2GP-PLYP-D3(BJ)": 2.12, "CCSD(T)": 2.06}], "agreement": {"margin": 0.05, "all methods": {"on_each_member's_sign": {"agree": 4, "disagree": 0}, "on_each_pair's_order": {"agree": 5, "disagree": 0, "too_close_to_tell": 1}}, "PBE0-D3(BJ) against ωB97M-V": {"on_each_member's_sign": {"agree": 4, "disagree": 0}, "on_each_pair's_order": {"agree": 6, "disagree": 0}, "mean_difference": -0.0475, "mean_absolute_difference_as_percent_of_the_mean_size": 2.7, "mean_absolute_difference_in_changes_between_members_as_percent_of_their_mean_size": 21.8}, "r²SCAN-D4 against ωB97M-V": {"on_each_member's_sign": {"agree": 4, "disagree": 0}, "on_each_pair's_order": {"agree": 5, "disagree": 0, "too_close_to_tell": 1}, "mean_difference": 0.02, "mean_absolute_difference_as_percent_of_the_mean_size": 3.4, "mean_absolute_difference_in_changes_between_members_as_percent_of_their_mean_size": 40.8}, "B2GP-PLYP-D3(BJ) against ωB97M-V": {"on_each_member's_sign": {"agree": 4, "disagree": 0}, "on_each_pair's_order": {"agree": 6, "disagree": 0}, "mean_difference": 0.0025, "mean_absolute_difference_as_percent_of_the_mean_size": 0.9, "mean_absolute_difference_in_changes_between_members_as_percent_of_their_mean_size": 11.2}, "CCSD(T) against ωB97M-V": {"on_each_member's_sign": {"agree": 4, "disagree": 0}, "on_each_pair's_order": {"agree": 6, "disagree": 0}, "mean_difference": -0.137, "mean_absolute_difference_as_percent_of_the_mean_size": 5.5, "mean_absolute_difference_in_changes_between_members_as_percent_of_their_mean_size": 17.0}}}]}